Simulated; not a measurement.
{"formula": "AgIn3Sb2Te2", "space_group": "P-4m2", "property": "relaxed structure and formation energy", "method": {"name": "r²SCAN+rVV10", "program": "dft", "known_error": "On compounds with a large volume per atom in our tests, it missed measured formation enthalpies by 0.06 eV per atom and volumes by 1.7% on average. Its competing phases and elements may have used any of our builds. Put on one zero, their energies agreed within 0.13 meV per atom in nine of ten, but about one magnetic run in fifty ended in another state."}, "notes": ["A learned potential took the relaxation's first steps, and DFT finished it. No distortion of lower symmetry was looked for, except any that an order of spins or orbitals brings, so the crystal may be unstable against one.", "The hull is built from a list of measured and predicted phases of these elements, in the same method. Most of those were relaxed by a learned potential and then loosely by DFT, which in a few left the potential's cell as it was.", "In our tests the cohesive energies of 22 transition metals missed by 0.4 eV per atom on average, and a compound carries its elements' errors in proportion.", "A label such as In1 counts that element's sites, in the structure's order.", "The formation energy is relative to fcc Ag, fcc In, rhombohedral Sb and trigonal Te.", "Our list of phases has no other structure of this formula, so none was compared.", "r²SCAN+rVV10 puts Cu's and Ag's filled d levels too high, so such a compound's gap is typically 0.6 to 1.1 eV too narrow, and can close."], "caution": "Some of these results are doubtful; see the notes after them.", "structure": {"cell": {"a": 4.579, "c": 13.006}, "sites": [["Ag", "1a", 0, 0, 0], ["In", "1d", 0, 0, 0.5], ["In", "2f", 0.5, 0.5, 0.2484], ["Sb", "2g", 0, 0.5, 0.3739], ["Te", "2g", 0, 0.5, 0.88]], "relaxed_in": "r²SCAN+rVV10", "before_relaxation": {"source": "a calculated one, made by putting other elements into a structure from the Materials Project or the Crystallography Open Database and relaxing it with the learned potential PET-OMat", "space_group": "P-4m2", "cell": {"a": 4.687, "c": 13.034}, "sites": [["Ag", "1a", 0, 0, 0], ["In", "1d", 0, 0, 0.5], ["In", "2f", 0.5, 0.5, 0.2472], ["Sb", "2g", 0, 0.5, 0.373], ["Te", "2g", 0, 0.5, 0.8815]]}}, "values": {"formation_energy_eV_per_atom": -0.257, "energy_above_hull_meV_per_atom": 12, "cohesive_energy_eV_per_atom": 2.97, "band_gap_eV": 0.1, "gap_is_direct": true, "least_direct_gap_eV": 0.1, "density_g_per_cm3": 5.79, "volume_Å3_per_atom": 34.08, "magnetic_order": "none", "formation_energy_with_spin_orbit_eV_per_atom": -0.256, "band_gap_with_spin_orbit_eV": 0.0, "states_at_fermi_level_with_spin_orbit_per_eV_per_atom": 0.006, "dimensions_of_bonding": 3, "is_polar": false, "nearest_neighbours_Å": {"Ag–Te": 2.77, "In–Sb": 2.81}, "neighbours": {"Ag": "4 Te at 2.77 Å [AgTe₄ tetrahedron]", "In1": "4 Sb at 2.82 Å [tetrahedron]", "In2": "2 Sb at 2.81 Å and 2 Te at 2.83 Å [InSb₂Te₂ tetrahedron]", "Sb": "4 In (2 at 2.81 and 2 at 2.82 Å) [tetrahedron]", "Te": "2 Ag at 2.77 Å and 2 In at 2.83 Å [TeAg₂In₂ tetrahedron]"}, "lowest_mixture_of_other_formulas": [{"formula": "InTe", "space_group": "R3m", "share_of_atoms": 0.5, "formation_energy_eV_per_atom": -0.439, "structure_is_by_analogy": true}, {"formula": "InSb", "space_group": "F-43m", "share_of_atoms": 0.25, "formation_energy_eV_per_atom": -0.201, "structure_is_from": "the Materials Project"}, {"formula": "Ag", "share_of_atoms": 0.125}, {"formula": "Sb", "share_of_atoms": 0.125}], "energy_above_that_mixture_meV_per_atom": 12}, "notes_on_the_results": {"notes": ["The values with spin–orbit coupling rest on a further run, with no atom moved. All the others leave it out. The states at the Fermi level that it has with the coupling are averaged over about 0.1 eV, and the mesh of k-points doesn't resolve so few.", "With a gap as narrow as this crystal's, r²SCAN+rVV10 can put the wrong valley lowest, as it does in Ge.", "Through its 4 Te, Ag shares corners with 4 Ag (Ag–Te–Ag 111°). That count leaves out In and Sb.", "No moments survive from a start with parallel spins.", "The band gap is direct, at Γ.", "With spin–orbit coupling it has no gap, as the valence and conduction bands touch."]}, "run_times": {"relaxation_and_ground_state": ["r²SCAN+rVV10 single point, 5 runs (8 atoms): from 8 s (100 k-points) to 47 s (128 k-points, spin-polarised, light settings) on 4 vCPUs, summing to 1.7 min.", "r²SCAN+rVV10 relaxation (8 atoms, 128 k-points, 5 steps): 81 s on 4 vCPUs (AMD EPYC 7R43).", "r²SCAN+rVV10 single point with band energies, 3 runs (8 atoms, 243 k-points): from 33 s (bands at 3 k-points) to 85 s (bands at 103 k-points) on 4 vCPUs (Intel Xeon), summing to 2.7 min.", "r²SCAN+rVV10+SOC single point with band energies (8 atoms, 100 k-points, bands at 11 k-points): 27 s on 4 vCPUs (AMD EPYC 9R45).", "r²SCAN+rVV10+SOC single point with band energies (8 atoms, 100 k-points, with a search for the band edges over many further k-points): 4 s on one H100 GPU.", "r²SCAN+rVV10+SOC single point with density of states (8 atoms, 147 k-points, 1,176-point k-mesh for the density of states): 3.2 min on 16 vCPUs (Intel Xeon).", "Together these used 77 vCPU-minutes and 4 s of an H100."]}}